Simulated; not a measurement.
{"formula": "LaCo2P2", "space_group": "I4/mmm", "property": "Bader charges", "method": {"name": "r²SCAN, with Bader's analysis of the density", "program": "our DFT code", "known_error": "In our tests on over 100 crystals, our DFT code's and VASP's mean charges of an element differed by 0.01 e in the median, and by about 0.3 e at most, in perchlorates, where our DFT code's match a calculation with all the electrons."}, "notes": ["A Bader charge is not an oxidation state: in a salt it's usually smaller, and in an alloy it also counts how the atoms share the space.", "Our own script averages the atoms' charges, and gives any maximum of the density on a bond between two like atoms of a non-metal or metalloid to those atoms.", "Electrons between the atoms, as in an electride, count as an atom's unless the density has a maximum there.", "The remaining notes are on the crystal's structure and ground state.", "r²SCAN can give a metal moments that are too large, or that the real one lacks, and can choose the wrong order."], "caution": "The crystal's structure or ground state is in some doubt; see the notes after the results.", "values": {"mean_charges_e": {"La": 1.55, "Co": 0.09, "P": -0.86}, "mean_basin_volumes_Å3": {"La": 20.9, "Co": 11.4, "P": 18.1}}, "structure": {"cell": {"a": 3.805, "c": 11.012}, "sites": [["La", "2a", 0, 0, 0], ["Co", "4d", 0, 0.5, 0.25], ["P", "4e", 0, 0, 0.3503]], "relaxed_in": "r²SCAN", "starting_structure": "a calculated one from the Materials Project"}, "ground_state": {"method": "r²SCAN", "program": "our DFT code", "energy_above_hull_meV_per_atom": 0, "magnetic_order": "antiferromagnetic", "kind_of_order_is_decided_in_this_method": false}, "notes_on_the_results": {"notes": ["The remaining notes are on the crystal's structure and ground state.", "Learned potentials relaxed some other structures of this formula and put them higher, and DFT didn't calculate them, so one may still be lower.", "The magnetic order is undecided, since the lowest states are too close to rank with confidence."]}, "run_times": {"this_property": ["Our DFT code, r²SCAN single point with Bader charges (10 atoms, 600 k-points, spin-polarised): 37 s on 16 vCPUs (Intel Xeon)."]}}